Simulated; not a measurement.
{"formula": "KNpCl5", "space_group": "C2/c", "property": "effective masses", "method": {"name": "r²SCAN+rVV10 without spin–orbit coupling or phonons, as the bare bands' conductivity masses, averaged over each edge's carriers at 300 K", "program": "The DFT code and BoltzTraP2 26.3.1"}, "notes": ["A carrier's mass is the harmonic mean over directions.", "The distance to the next band is the least at one k-point, among the states within 0.1 eV of the edge.", "The moments are held in their order, which a real crystal may have lost at 300 K. Another order, even of nearly the same energy, can halve or double a heavy mass.", "Values are capped at 50 mₑ. A heavier mass is only rough, and the interpolation's noise can make it far too light.", "In reality an actinide's 5f bands are much changed by spin–orbit coupling and by correlation, which are left out, so the figures for any edge that is made of them are only a rough guide.", "Coordinates of k are in the reciprocal axes of the conventional cell.", "The remaining notes are on the crystal's structure and ground state.", "A partly filled 5f shell has several states in r²SCAN, and a calculation can end in one that is up to 0.1 eV per atom above the lowest, with another gap and another ranking of the magnetic orders.", "The ground state's moments on neptunium are the spins alone, without the orbital moments that spin–orbit coupling brings. The real moments on neptunium, and their order, may be quite different, or they may vanish.", "r²SCAN puts the filled 5f levels of neptunium too high and the empty ones too low, so the real gap may be much wider than r²SCAN's, as it was by 1.5 to 2 eV in our tests of three dioxides.", "r²SCAN+rVV10 can choose the wrong magnetic order, or give one to a crystal that really has none."], "caution": "Some of these results are doubtful; see the notes after them.", "values": {"electron_mass_mₑ": 50, "electron_masses_by_direction_mₑ": {"at 3° from c": 22, "at 3° from the normal to the bc plane": "over 50", "along b": "over 50"}, "electron_density_of_states_mass_mₑ": 17, "effective_density_of_conduction_states_at_300_K_per_cm3": 1.8e+21, "conduction_bottom_at": "zone-boundary point k = (1, 0, −0.5)", "distance_to_the_next_conduction_band_of_its_spin_eV": 0.06, "hole_mass_mₑ": 11, "hole_masses_by_direction_mₑ": {"along a": 5.3, "along b": 12, "normal to the ab plane": "over 50"}, "hole_density_of_states_mass_mₑ": 12, "effective_density_of_valence_states_at_300_K_per_cm3": 1.1e+21, "valence_top_at": "zone-boundary point k = (0.5, 0.5, 0)", "distance_to_the_next_valence_band_of_its_spin_eV": 0.18}, "structure": {"cell": {"a": 11.565, "b": 7.648, "c": 10.732, "beta": 113.95}, "sites": [["K", "4e", 0, 0.4853, 0.25], ["Np", "4a", 0, 0, 0], ["Cl", "4e", 0, 0.0612, 0.25], ["Cl", "8f", 0.1026, 0.3038, 1.0211], ["Cl", "8f", 0.214, 0.1459, 0.6241]], "relaxed_in": "r²SCAN+rVV10", "starting_structure": "a calculated one from the Alexandria database"}, "ground_state": {"method": "r²SCAN+rVV10", "program": "dft", "energy_above_hull_meV_per_atom": 45, "magnetic_order": "antiferromagnetic"}, "notes_on_the_results": {"notes": ["Electrons, whose edge lies at the zone-boundary point k = (1, 0, −0.5): 22.3 mₑ at 3° from c, 120 at 3° from the normal to the bc plane and 150 along b, with a harmonic mean of 49.9. Their density-of-states mass, with all bands and valleys, is 17.4 mₑ. At the edge's own wavevector, the next band of its spin lies 0.16 eV higher. Among the states within 0.1 eV of the edge, that vertical distance falls to about 0.06 eV.", "Holes, whose edge lies at the zone-boundary point k = (0.5, 0.5, 0): 5.28 mₑ along a, 12.0 along b and 2600 normal to the ab plane, with a harmonic mean of 11.0. Their density-of-states mass, with all bands and valleys, is 12.1 mₑ. At the edge's own wavevector, the next band of its spin lies 0.29 eV lower. Among the states within 0.1 eV of the edge, that vertical distance falls to about 0.18 eV.", "HSE06 puts the valence top at zone-boundary point k = (0, 0, 0.5), so the holes' masses may differ from these.", "The gap of these bands, 1.59 eV, is well under HSE06's, 3.33, so their edges may be other states than the real ones, or have other shapes.", "The remaining notes are on the crystal's structure and ground state.", "The crystal's relaxation moved far from the starting structure."], "on_the_method": {"known_error": "We have no test on magnets or on bands as narrow as its electrons' and holes', whose masses depend strongly on the functional, and whose real carriers often hop as small polarons."}}, "run_times": {"this_property": ["r²SCAN+rVV10 single point with band energies, 4 runs (14 atoms, 96 k-points, spin-polarised): from 46 s (bands at 74 k-points) to 2.7 min (bands at 320 k-points) on 16 vCPUs, summing to 6.0 min.", "BoltzTraP2, band interpolation and Boltzmann transport (14 atoms, 14 bands, 282 irreducible k-points): 8 s on 4 vCPUs (Intel Xeon).", "Together these used 97 vCPU-minutes."]}}